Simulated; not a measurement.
{"formula": "Ni2Ti3V(PO4)6", "space_group": "P1", "property": "effective masses", "method": {"name": "r²SCAN+U without spin–orbit coupling or phonons, as the bare bands' conductivity masses, averaged over each edge's carriers at 300 K", "program": "The DFT code and BoltzTraP2 26.3.1"}, "notes": ["A carrier's mass is the harmonic mean over directions.", "The distance to the next band is the least at one k-point, among the states within 0.1 eV of the edge.", "A density-of-states mass is that of one band with both spins which would hold as many carriers.", "The moments are held in their order, which a real crystal may have lost at 300 K. Another order, even of nearly the same energy, can halve or double a heavy mass.", "Values are capped at 50 mₑ. A heavier mass is only rough, and the interpolation's noise can make it far too light.", "These masses can depend strongly on the U, and with the same U two codes differed by a quarter in one of our tests. Real carriers in such a crystal may hop as small polarons, which are left out.", "Coordinates of k are in the reciprocal axes of the conventional cell.", "The remaining notes are on the crystal's structure and ground state.", "In our tests on oxides, the gap in r²SCAN with a U missed measured ones by 0.5 eV on average, and was about as often too wide as too narrow.", "r²SCAN+U can choose the wrong magnetic order, or give one to a crystal that really has none.", "With a U, an order of the d orbitals can distort a crystal far more than it really does."], "caution": "Some of these results are doubtful; see the notes after them.", "values": {"electron_mass_mₑ": 38, "electron_masses_by_direction_mₑ": {"at 9° from [111]": 22, "at 25° from [01−1]": "over 50", "at 7° from [10−1]": "over 50"}, "electron_density_of_states_mass_mₑ": 10, "effective_density_of_conduction_states_at_300_K_per_cm3": 8.2e+20, "conduction_bottom_at": "zone-boundary point k = (0.5, 0.5, 0.5)", "distance_to_the_next_conduction_band_of_its_spin_eV": 0.06, "distance_to_the_conduction_bottom_of_the_other_spin_eV": 0.02, "hole_mass_mₑ": "over 50", "hole_masses_by_direction_mₑ": {"at 2° from [111]": 44, "at 22° from the normal to the ac plane": "over 50", "along [10−1]": "over 50"}, "hole_density_of_states_mass_mₑ": 13, "effective_density_of_valence_states_at_300_K_per_cm3": 1.1e+21, "valence_top_at": "zone-boundary point k = (0.5, 0.5, 0.5)", "distance_to_the_next_valence_band_of_its_spin_eV": 2.58, "distance_to_the_valence_top_of_the_other_spin_eV": 0.92}, "structure": {"cell": {"a": 8.398, "b": 8.412, "c": 8.428, "alpha": 61.17, "beta": 61.32, "gamma": 61.31}, "sites": [["Ni", "1a", 0, 0, 0], ["Ni", "1a", 0.4992, 0.4997, 0.4976], ["Ti", "1a", 0.1419, 0.141, 0.14], ["Ti", "1a", 0.3542, 0.3547, 0.3521], ["Ti", "1a", 0.6451, 0.6446, 0.643], ["V", "1a", 0.858, 0.8611, 0.8586], ["P", "1a", 0.0473, 0.7477, 0.4564], ["P", "1a", 0.2484, 0.5464, 0.9491], ["P", "1a", 0.4579, 0.0466, 0.7463], ["P", "1a", 0.5466, 0.9514, 0.2482], ["P", "1a", 0.7484, 0.4583, 0.0448], ["P", "1a", 0.9506, 0.2487, 0.5443], ["O", "1a", 0.0109, 0.8111, 0.6124], ["O", "1a", 0.053, 0.9043, 0.2591], ["O", "1a", 0.092, 0.7434, 0.9438], ["O", "1a", 0.1125, 0.3218, 0.4905], ["O", "1a", 0.1811, 0.3917, 0.985], ["O", "1a", 0.2457, 0.5867, 0.4348], ["O", "1a", 0.2612, 0.0521, 0.9027], ["O", "1a", 0.3218, 0.491, 0.1109], ["O", "1a", 0.3919, 0.9871, 0.1807], ["O", "1a", 0.4099, 0.5648, 0.7524], ["O", "1a", 0.4391, 0.2443, 0.5852], ["O", "1a", 0.4906, 0.1127, 0.3222], ["O", "1a", 0.5112, 0.8864, 0.6718], ["O", "1a", 0.564, 0.7537, 0.4097], ["O", "1a", 0.5874, 0.438, 0.2423], ["O", "1a", 0.6137, 0.0092, 0.8132], ["O", "1a", 0.6733, 0.5113, 0.885], ["O", "1a", 0.7436, 0.9464, 0.0933], ["O", "1a", 0.7531, 0.4099, 0.5635], ["O", "1a", 0.8122, 0.6156, 0.0086], ["O", "1a", 0.887, 0.6728, 0.5085], ["O", "1a", 0.905, 0.2616, 0.0506], ["O", "1a", 0.9445, 0.0922, 0.7418], ["O", "1a", 0.9863, 0.1824, 0.3898]], "relaxed_in": "r²SCAN+U (U = 2.4 eV on Ni, 1.4 eV on Ti and 1 eV on V)", "starting_structure": "a calculated one from the Materials Project"}, "ground_state": {"method": "r²SCAN+U", "program": "dft", "energy_above_hull_meV_per_atom": 19, "magnetic_order": "ferrimagnetic", "kind_of_order_is_decided_in_this_method": false}, "notes_on_the_results": {"notes": ["Electrons, whose edge lies at the zone-boundary point k = (0.5, 0.5, 0.5): 21.6 mₑ at 9° from [111], 52 at 25° from [01−1] and 71 at 7° from [10−1], with a harmonic mean of 37.7. Their density-of-states mass, that of one band with both spins which would hold as many carriers as all their valleys do, is 10.2 mₑ. At the edge's own wavevector, the next band of its spin lies 0.21 eV higher. Among the states within 0.1 eV of the edge, that vertical distance falls to about 0.06 eV. The other spin's edge lies about 0.02 eV higher.", "Holes, whose edge lies at the zone-boundary point k = (0.5, 0.5, 0.5): 43.7 mₑ at 2° from [111], 150 at 22° from the normal to the ac plane and 170 along [10−1], with a harmonic mean of 85. Their density-of-states mass, that of one band with both spins which would hold as many carriers as all their valleys do, is 12.7 mₑ. At the edge's own wavevector, the next band of its spin lies 2.65 eV lower. Among the states within 0.1 eV of the edge, that vertical distance falls to about 2.58 eV. The other spin's edge lies about 0.92 eV lower.", "The gap of these bands, 0.70 eV, is well under HSE06's, 1.52, but HSE06 can overstate the gaps of such compounds, so either may be the nearer.", "The remaining notes are on the crystal's structure and ground state.", "The crystal's structure is within 0.1 Å of space group R3.", "The crystal's relaxation began in space group R3 with 36 atoms in the primitive cell, and didn't keep that symmetry.", "The lowest calculated mixture of competing phases rests on the fitted energy of Ni, with which that metal's compounds are usually off by 0.1 eV for each of its atoms, and seldom by over 0.3. Alloys and other metal-rich compounds of Ni are left out in r²SCAN+U, and one of them might lower the mixture.", "The magnetic order is undecided, since the lowest states are too close to rank with confidence."], "on_the_method": {"known_error": "We have no test on magnets or on bands as narrow as its electrons' and holes', whose masses depend strongly on the functional and the U, and whose real carriers often hop as small polarons."}}, "run_times": {"this_property": ["r²SCAN+U single point with band energies, 4 runs (36 atoms, 144 k-points, spin-polarised): from 2.9 min (bands at 63 k-points) to 6.8 min (bands at 320 k-points) on 16 vCPUs (AMD EPYC), summing to 19 min.", "BoltzTraP2, band interpolation and Boltzmann transport (36 atoms, 16 bands, 110 irreducible k-points): 5 s on 4 vCPUs (Intel Xeon).", "Together these used 5.1 vCPU-hours."]}}